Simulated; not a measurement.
{"material": "amorphous MgAl₂O₄", "defect": "B in place of Al", "method": "These results are calculated by density functional theory, in the hybrid HSE06 unless a key names another functional. The film is modelled by 6 periodic cells, with no surface, which were chosen from 8 for a low energy and a wide gap. First the learned potential PET-MAD-S 1.6 quenched them from the melt at about 60 K/ps, with springs to keep hot anions from pairing. r²SCAN then aged each by keeping whichever of over 100 local disturbances lowered it, and r²SCAN+rVV10 relaxed it to zero stress. Plain r²SCAN then relaxed its atoms once more. Each site is a random Al atom of a cell. The film only relaxes about the defect, and isn't melted or annealed with it, so an impurity that was there during growth may be bonded otherwise. Our plane-wave PAW DFT code relaxed each charge at fixed volume and spin, first in r²SCAN (500 eV) from distorted starts and from the neighbouring charges' structures, and then in HSE06 (450 eV) from the best of those, at the k-point (¼, ¼, ¼), with Γ too for the band edges. Spin–orbit coupling and zero-point motion are left out. Charged cells have Kumagai and Oba's correction, and vertical levels that of Gake et al., both in our own code, with the film's dielectric constants from perturbation theory in r²SCAN, at Γ in one to three of its cells.", "known_error": "In our tests, mostly on vacancies, H and main-group guests in oxides and nitrides, a site's thermodynamic level in HSE06 moved by 0.05 eV in VASP at the same structures (root mean square), by 0.2 in a cell four times as large, and by 0.2 with 60% more starts, which moved a mean of six sites by 0.1. Most hardly moved, and a few by 1 eV or more. Those starts moved HSE06's vertical levels by 0.4 eV, and formation energies in both HSE06 and r²SCAN by 0.2, apart from two sites in Si₃N₄. Where we compared them, HSE06's gaps of such cells lay from about 1.5 eV under measured ones (SiO₂ and AlN) to about 1 over (Nb₂O₅), so whether a level near an edge is in a real film's gap isn't settled.", "check_against_measurements": "In HSE06, eleven vertical levels in amorphous oxides were 0.9 eV from measured absorption, photoemission and detrapping energies (root mean square), which misses our bar of 0.6, though an absorption also has the attraction that these leave out. The error in a change was 1.2 eV, against 2.1 for predicting none. HSE06's thermodynamic levels in two silicate glasses failed against redox potentials in melts: under 80% of pairs were in order, and changes were worse than predicting none. A melt compensates each charge and these cells don't, and the errors follow the defect's charge, by about 1 eV for each unit.", "definitions": "A level is the Fermi level at which two relaxed charges are equal in energy, whatever barrier lies between them. A vertical level keeps the atoms of its first charge, and has no attraction between electron and hole. Each method's edges are its own highest filled and lowest empty levels of the same cell with nothing added. They can be tail states, and they and the film's own traps can lie on the miscoordinated atoms that a fast quench leaves. U is the level at which a charge gains an electron less that at which it loses one. It is given only at sites where every carrier is on or beside the defect, and the spin on the B changes in both steps with no bond between anions made or broken, so its mean needn't be the difference of the mean levels. A carrier counts as spread if under about half of it lies in a sphere of 15 atoms' volume. So small a cell can't hold a shallow, hydrogen-like state. A state with no unpaired electron is spin-restricted. Each method has its own state of each charge, which is the lowest that it found, except that one with a spread carrier has to be 0.7 eV lower to count, and one with a carrier trapped elsewhere 0.5 eV. Charges that weren't tried can be lower, as the film itself can trap further carriers. A bond is any contact within 0.45 Å of the covalent radii's sum that no third atom bridges at over 80°. Formation energies have the Fermi level at the method's own valence edge, and exchange atoms with α-rhombohedral B and fcc Al. They leave out what the glass itself gained, where undoing the defect shows a gain. If the B held all the change, its formal valence would be the charge plus 3. An atom's spin or share is that in its Voronoi cell.", "charges_tried": ["+1", "0", "−1"], "site": "5 of 6", "place_angstrom": [4.04, 2.25, 9.88], "bonds_of_the_Al_that_was_there_in_r2scan": "O at 1.73, O at 1.74, O at 1.78, O at 1.81 Å", "the_host_cells_atoms_by_number_of_bonds_in_r2scan": {"Al": {"4": 20, "5": 8, "6": 2}, "Mg": {"4": 2, "5": 10, "6": 3}, "O": {"2": 1, "3": 31, "4": 27, "5": 1}}, "structure_before_relaxing_made_from_the_r2scan_host": {"lattice_angstrom": [[10.273, 0.013, -0.194], [0.013, 10.474, -0.125], [-0.193, -0.126, 10.671]], "positions_angstrom": {"Al1": [0.0, 4.63, 5.77], "Al2": [-0.74, 8.29, 9.81], "Al3": [2.14, 2.19, 1.51], "Al4": [6.26, 0.18, 3.02], "Al5": [10.37, 5.87, 7.88], "Al6": [6.32, 7.61, 3.11], "Al7": [8.72, 0.2, 7.76], "Al8": [4.37, 4.16, 2.86], "Al9": [6.76, 8.3, 8.39], "Al10": [1.55, 3.83, 8.98], "Al11": [5.76, 2.62, 5.35], "Al12": [2.84, 1.79, 7.32], "Al13": [0.47, 4.34, 3.22], "Al14": [10.03, 9.59, 5.13], "Al15": [5.67, 7.75, 0.19], "Al16": [7.42, 4.69, 3.81], "Al17": [0.39, 2.0, 6.72], "Al18": [4.22, 7.07, 7.0], "Al19": [1.99, 5.23, 0.73], "Al20": [8.89, 7.08, 4.88], "Al21": [1.87, 9.85, 3.3], "Al22": [3.37, 7.09, 2.07], "Al23": [8.21, 9.26, 1.19], "Al24": [7.39, 5.6, 9.56], "Al25": [3.21, 9.49, 5.88], "Al26": [6.65, 3.67, 0.79], "Al27": [2.37, 7.4, 9.91], "Al28": [8.36, 1.2, 10.35], "Al29": [5.61, 0.79, 7.33], "Mg30": [6.28, 5.41, 6.61], "Mg31": [3.41, 10.07, 0.82], "Mg32": [1.05, 0.64, 9.88], "Mg33": [7.96, 3.09, 7.39], "Mg34": [3.9, 9.6, 8.66], "Mg35": [5.98, 0.21, 10.63], "Mg36": [9.9, 3.89, 0.16], "Mg37": [1.71, 7.2, 4.77], "Mg38": [6.58, 9.02, 5.76], "Mg39": [1.33, 8.95, 7.93], "Mg40": [2.93, 4.34, 5.94], "Mg41": [3.59, 1.8, 4.21], "Mg42": [4.37, 4.91, 9.1], "Mg43": [9.98, 1.05, 2.37], "Mg44": [0.39, 7.25, 2.09], "O45": [5.7, 1.5, 4.0], "O46": [10.15, 7.26, 3.76], "O47": [1.33, 4.84, 7.26], "O48": [9.46, 6.09, 6.3], "O49": [1.82, 7.02, 0.8], "O50": [4.99, 0.96, 9.04], "O51": [2.54, 5.44, 9.72], "O52": [7.84, 9.97, 10.31], "O53": [6.24, 9.16, 3.88], "O54": [4.87, 9.74, 6.64], "O55": [8.09, 7.31, 9.12], "O56": [8.47, 1.66, 8.68], "O57": [9.7, 8.46, 0.71], "O58": [0.56, 7.33, 8.94], "O59": [0.38, 5.21, 1.72], "O60": [7.21, 9.8, 7.57], "O61": [4.3, 3.75, 4.61], "O62": [-0.16, 4.63, 9.3], "O63": [9.19, 4.47, 3.9], "O64": [2.23, 8.13, 3.03], "O65": [3.18, 5.26, 2.06], "O66": [3.04, 1.4, 0.02], "O67": [9.75, 0.51, 6.35], "O68": [9.53, 3.25, 6.27], "O69": [-0.35, 9.75, 8.82], "O70": [7.2, 2.04, 0.5], "O71": [3.58, 2.65, 2.39], "O72": [1.2, 8.77, 5.97], "O73": [5.58, 8.85, 9.58], "O74": [4.86, 6.79, 2.92], "O75": [3.26, 3.12, 8.54], "O76": [2.59, 0.02, 7.49], "O77": [5.27, 10.39, 1.46], "O78": [1.7, 3.54, 0.2], "O79": [7.38, 6.5, 4.08], "O80": [0.81, 2.7, 2.74], "O81": [6.86, 1.73, 6.55], "O82": [6.26, 4.2, 2.49], "O83": [1.39, 5.01, 4.65], "O84": [1.92, 0.38, 2.01], "O85": [6.06, 7.38, 7.02], "O86": [0.24, 10.21, 3.8], "O87": [3.47, 7.71, 5.59], "O88": [10.11, 1.62, 0.37], "O89": [4.01, 7.94, 0.6], "O90": [4.95, 3.56, 10.54], "O91": [1.08, 2.06, 8.36], "O92": [7.18, 4.68, 8.12], "O93": [6.96, 7.98, 1.43], "O94": [2.16, 9.3, 9.86], "O95": [4.42, 1.91, 6.47], "O96": [6.82, 4.07, 5.32], "O97": [4.34, 5.33, 7.08], "O98": [3.04, -0.04, 4.55], "O99": [5.75, 6.18, 9.93], "O100": [3.27, 7.72, 8.31], "O101": [1.92, 2.39, 5.91], "O102": [8.03, 0.1, 2.45], "O103": [8.56, 8.67, 5.49], "O104": [8.01, 4.65, 0.22], "B105": [4.04, 2.25, 9.88]}}, "gap_in_hse06_ev": 5.15, "gap_in_r2scan_ev": 4.05, "levels": [{"charges": "+1/0", "above_valence_edge_in_hse06_ev": 1.0, "below_conduction_edge_in_hse06_ev": 4.15, "above_valence_edge_in_r2scan_ev": 0.29, "notes_on_hse06": ["Here a carrier lies mainly on the film's atoms beyond the defect's first neighbours at charge +1, in a trap that the film has anyway or that the defect made."]}, {"charges": "0/−1", "above_valence_edge_in_hse06_ev": 5.17, "below_conduction_edge_in_hse06_ev": -0.02, "above_valence_edge_in_r2scan_ev": 4.17, "notes_on_hse06": ["Here it lies above the conduction edge, so charge −1 is at best metastable.", "Here a carrier lies mainly on the film's atoms beyond the defect's first neighbours at charge −1, in a trap that the film has anyway or that the defect made."]}], "states_in_hse06": [{"charge": "+1", "unpaired_electrons": 1, "carriers": "some trapped elsewhere in the film", "lowest_of_the_charges_tried_at_fermi_levels": "below 1.00 eV", "formation_energy_in_r2scan_ev": 1.75, "correction_included_in_hse06_ev": 0.16, "bonds_of_the_added_B": "O at 1.36, O at 1.38, O at 1.44 Å", "atoms_with_most_spin": [{"atom": "O61", "spin": 0.56, "from_the_added_atom_angstrom": 5.2, "bonds": "Al at 1.79, Mg at 2.01, Mg at 2.17 Å"}, {"atom": "O71", "spin": 0.41, "from_the_added_atom_angstrom": 3.2, "bonds": "Al at 1.81, Al at 1.90, Mg at 2.07 Å"}], "other_minima": [{"uncorrected_energy_over_this_in_hse06_ev": 0.18, "unpaired_electrons": 1}, {"uncorrected_energy_over_this_in_hse06_ev": 0.68, "unpaired_electrons": 1, "carriers": "on or beside the defect"}], "unpaired_electrons_tried_in_either_method": [1], "starts": {"HSE06": 4, "r²SCAN": 10}, "largest_force_ev_per_angstrom": 0.04, "relaxed_positions_of_atoms_that_moved_over_0.15_angstrom": {"Al3": [2.25, 2.38, 1.7], "Al8": [4.43, 4.64, 2.87], "Al11": [6.3, 2.31, 5.41], "Al12": [3.45, 1.7, 7.56], "Al17": [0.71, 1.94, 6.92], "Al19": [1.83, 5.32, 0.73], "Al21": [1.95, 9.99, 3.27], "Al28": [8.23, 1.18, 10.44], "Al29": [5.88, 0.57, 7.31], "Mg30": [6.22, 5.26, 6.65], "Mg32": [0.86, 0.68, 10.06], "Mg33": [8.23, 3.08, 7.53], "Mg35": [5.78, 0.35, 10.54], "Mg38": [6.61, 8.85, 5.69], "Mg39": [1.28, 9.14, 7.9], "Mg41": [3.85, 1.89, 4.46], "O45": [5.87, 1.45, 3.99], "O50": [4.91, 0.86, 8.78], "O52": [7.67, 10.0, 10.32], "O54": [4.96, 9.69, 6.48], "O61": [4.12, 4.03, 4.53], "O65": [2.99, 5.36, 2.06], "O66": [3.47, 1.75, 0.22], "O67": [9.99, 0.47, 6.47], "O68": [9.74, 3.11, 6.3], "O70": [7.04, 2.04, 0.51], "O71": [3.68, 2.91, 2.66], "O74": [4.85, 6.56, 2.87], "O75": [3.35, 3.03, 8.89], "O81": [7.3, 1.43, 6.56], "O84": [2.02, 0.54, 1.94], "O88": [9.93, 1.68, 0.5], "O90": [4.77, 3.56, 10.65], "O91": [0.99, 2.09, 8.66], "O94": [2.21, 9.46, 9.86], "O95": [4.85, 1.95, 6.43], "O101": [2.31, 2.41, 6.31], "B105": [3.83, 2.65, 10.19]}}, {"charge": "0", "unpaired_electrons": 0, "lowest_of_the_charges_tried_at_fermi_levels": "above 1.00 eV", "formation_energy_in_r2scan_ev": 2.03, "bonds_of_the_added_B": "O at 1.46, O at 1.48, O at 1.51, O at 1.62 Å", "other_minima": [{"uncorrected_energy_over_this_in_hse06_ev": 0.1, "unpaired_electrons": 0}], "unpaired_electrons_tried_in_either_method": [0], "starts": {"HSE06": 2, "r²SCAN": 9}, "largest_force_ev_per_angstrom": 0.04, "relaxed_positions_of_atoms_that_moved_over_0.15_angstrom": {"O66": [3.29, 1.54, -0.06], "O75": [3.32, 2.97, 8.71], "O90": [4.88, 3.23, 10.43]}}, {"charge": "−1", "unpaired_electrons": 1, "carriers": "some trapped elsewhere in the film", "formation_energy_in_r2scan_ev": 6.2, "correction_included_in_hse06_ev": 0.22, "bonds_of_the_added_B": "O at 1.33, O at 1.38, O at 1.44 Å", "atoms_with_most_spin": [{"atom": "Al16", "spin": 0.34, "from_the_added_atom_angstrom": 5.7, "bonds": "O at 1.79, O at 1.85, O at 1.87, O at 1.90 Å"}, {"atom": "Mg43", "spin": 0.15, "from_the_added_atom_angstrom": 6.0, "bonds": "O at 2.04, O at 2.08, O at 2.09, O at 2.10 Å"}], "other_minima": [{"uncorrected_energy_over_this_in_hse06_ev": 0.1, "unpaired_electrons": 1}], "unpaired_electrons_tried_in_either_method": [1], "starts": {"HSE06": 3, "r²SCAN": 13}, "largest_force_ev_per_angstrom": 0.041, "relaxed_positions_of_atoms_that_moved_over_0.15_angstrom": {"Al1": [0.16, 4.59, 6.0], "Al3": [2.15, 2.45, 1.97], "Al4": [6.25, -0.04, 3.0], "Al5": [10.49, 5.85, 8.07], "Al6": [6.35, 7.4, 3.05], "Al8": [4.37, 4.6, 3.11], "Al10": [1.55, 3.72, 9.19], "Al11": [6.39, 2.16, 5.29], "Al12": [3.58, 1.68, 7.58], "Al13": [0.49, 4.5, 3.4], "Al16": [7.57, 4.49, 3.75], "Al17": [0.79, 1.86, 6.97], "Al19": [1.85, 5.27, 0.82], "Al20": [9.01, 6.82, 4.87], "Al21": [1.9, 10.05, 3.26], "Al24": [7.3, 5.5, 9.42], "Al28": [8.17, 1.22, 10.37], "Al29": [5.94, 0.47, 7.22], "Mg30": [5.9, 4.96, 6.38], "Mg31": [3.47, 10.22, 0.82], "Mg32": [0.79, 0.65, 10.16], "Mg33": [8.16, 3.07, 7.32], "Mg35": [5.68, 0.42, 10.57], "Mg36": [9.74, 3.87, 0.36], "Mg38": [6.66, 8.69, 5.68], "Mg39": [1.29, 9.14, 7.9], "Mg40": [2.96, 4.38, 6.1], "Mg41": [3.83, 1.91, 4.53], "Mg42": [4.28, 4.95, 9.25], "Mg43": [9.63, 1.29, 2.56], "O45": [5.78, 1.35, 3.93], "O47": [1.38, 4.72, 7.49], "O48": [9.63, 6.07, 6.48], "O50": [4.99, 0.82, 8.65], "O51": [2.45, 5.38, 9.86], "O52": [7.63, 10.03, 10.31], "O53": [6.23, 8.94, 3.83], "O54": [4.99, 9.67, 6.36], "O59": [0.26, 5.24, 1.82], "O60": [7.28, 9.62, 7.54], "O61": [4.49, 4.41, 4.86], "O62": [-0.11, 4.64, 9.53], "O63": [9.33, 4.8, 4.25], "O64": [2.33, 8.34, 2.99], "O65": [2.92, 5.38, 2.24], "O66": [3.9, 1.56, 0.13], "O67": [10.05, 0.39, 6.47], "O68": [9.85, 3.05, 6.32], "O70": [6.99, 2.06, 0.47], "O71": [3.55, 2.94, 2.86], "O74": [4.84, 6.62, 2.82], "O75": [3.39, 2.96, 8.93], "O76": [2.73, 0.03, 7.44], "O77": [5.31, 10.14, 1.43], "O78": [1.76, 3.45, 0.47], "O80": [0.73, 2.81, 3.01], "O81": [7.38, 1.24, 6.42], "O83": [1.49, 5.03, 4.84], "O84": [2.03, 0.63, 1.94], "O88": [9.85, 1.7, 0.52], "O90": [4.79, 3.6, 10.67], "O91": [1.01, 2.03, 8.72], "O92": [7.11, 4.58, 7.96], "O94": [2.18, 9.48, 9.92], "O95": [4.96, 1.95, 6.39], "O96": [7.1, 3.74, 5.3], "O97": [4.2, 5.32, 7.34], "O101": [2.4, 2.4, 6.35], "O103": [8.67, 8.52, 5.42], "O104": [7.87, 4.61, 0.13], "B105": [3.97, 2.59, 10.2]}}]}